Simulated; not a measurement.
{"formula": "La3Co4Ga2", "space_group": "C2/m", "property": "relaxed structure and formation energy", "method": {"name": "r²SCAN", "program": "dft", "known_error": "On magnetic metals in our tests, it missed measured formation enthalpies by 0.08 eV per atom and volumes by 2% on average. Its competing phases and elements may have used any of our builds. Put on one zero, their energies agreed within 0.13 meV per atom in nine of ten, but about one magnetic run in fifty ended in another state."}, "notes": ["A learned potential took the relaxation's first steps, and DFT finished it. No distortion of lower symmetry was looked for, except any that an order of spins or orbitals brings, so the crystal may be unstable against one.", "The hull is built from a list of measured and predicted phases of these elements, in the same method. Most of those were relaxed by a learned potential and then loosely by DFT, which in a few left the potential's cell as it was.", "In our tests the cohesive energies of 22 transition metals missed by 0.4 eV per atom on average, and a compound carries its elements' errors in proportion.", "The states at the Fermi level are averaged over about 0.1 eV.", "A label such as La1 counts that element's sites, in the structure's order.", "The formation energy is relative to double hcp La, ferromagnetic fcc Co (lower in r²SCAN than its usual form) and α-Ga.", "Our list of phases has no other structure of this formula, so none was compared.", "r²SCAN puts the magnetic metals Cr, Fe and Co too low in energy beside many of their compounds, so one that has been made can seem unstable, most of all where that element is among its competing phases. In our tests, the formation energies of CoSb, Co₂P, Zr₂Co, HfCo₂, FeGe, FeSi and Cr₃Si lay about 0.1 to 0.2 eV per atom above measured ones, but those of Pt's alloys with Cr or Fe (CrPt₃, FePt, FePt₃ and Fe₃Pt) lay about as far below.", "r²SCAN can give a metal moments that are too large, or that the real one lacks, and can choose the wrong order."], "caution": "Some of these results are doubtful; see the notes after them.", "values": {"formation_energy_eV_per_atom": -0.226, "energy_above_hull_meV_per_atom": 99, "cohesive_energy_eV_per_atom": 4.27, "band_gap_eV": 0.0, "states_at_fermi_level_per_eV_per_atom": 0.62, "unenhanced_sommerfeld_coefficient_mJ_per_K2_per_mol_of_atoms": 1.45, "density_g_per_cm3": 7.27, "volume_Å3_per_atom": 20.1, "magnetic_order": "antiferromagnetic", "kind_of_order_is_decided_in_this_method": false, "net_moment_μB_per_formula_unit": 0.0, "dimensions_of_bonding": 3, "is_polar": false, "nearest_neighbours_Å": {"Co–Co": 2.37, "Co–Ga": 2.42, "La–Co": 2.72}, "neighbours": {"La1": "8 Co (2 at 2.72, 2 at 3.20 and 4 at 3.55 Å, the nearest two 180° apart), 6 Ga (4 at 3.43 and 2 at 3.74 Å) and 4 La at 3.75 Å", "La2": "6 Co (2 at 3.05, 3 at 3.06 and 1 at 3.23 Å), 4 Ga (1 at 3.17, 1 at 3.18 and 2 at 3.52 Å) and 5 La (2 at 3.63, 1 at 3.69 and 2 at 3.75 Å)", "Co1": "2 Co at 2.37 and 2.62 Å, 2 Ga at 2.55 Å and 6 La at 3.05 to 3.23 Å", "Co2": "3 Ga (1 at 2.42 and 2 at 2.45 Å), 3 Co (2 at 2.47 and 1 at 2.62 Å) and 2 La at 2.72 and 3.06 Å", "Ga": "5 Co (1 at 2.42, 2 at 2.45 and 2 at 2.55 Å) and 6 La at 3.17 to 3.52 Å"}, "lowest_mixture_of_other_formulas": [{"formula": "LaCo13", "space_group": "Fm-3c", "share_of_atoms": 0.479, "formation_energy_eV_per_atom": -0.012, "structure_is_from": "the Materials Project"}, {"formula": "La5Ga3", "space_group": "P4/ncc", "share_of_atoms": 0.308, "formation_energy_eV_per_atom": -0.557, "structure_is_from": "the Materials Project"}, {"formula": "LaGa", "space_group": "Cmcm", "share_of_atoms": 0.214, "formation_energy_eV_per_atom": -0.69, "structure_is_from": "the Materials Project"}], "energy_above_that_mixture_meV_per_atom": 99}, "structure": {"cell": {"a": 10.836, "b": 4.254, "c": 7.994, "beta": 100.94}, "sites": [["La", "2a", 0, 0, 0], ["La", "4i", 0.3706, 0, 0.6201], ["Co", "4i", 0.0738, 0, 0.6303], ["Co", "4i", 0.2334, 0, 0.9207], ["Ga", "4i", 0.3375, 0, 0.217]], "relaxed_in": "r²SCAN", "before_relaxation": {"source": "a calculated one from the Alexandria database", "space_group": "C2/m", "cell": {"a": 10.146, "b": 4.168, "c": 8.345, "beta": 97.49}, "sites": [["La", "2a", 0, 0, 0], ["La", "4i", 0.3732, 0, 0.621], ["Co", "4i", 0.0848, 0, 0.6416], ["Co", "4i", 0.2475, 0, 0.9209], ["Ga", "4i", 0.3257, 0, 0.2173]]}}, "notes_on_the_results": {"notes": ["The magnetic order is undecided, since the lowest states are too close to rank with confidence."]}, "run_times": {"relaxation_and_ground_state": ["The learned potential PET-OMat, first guess at the structure, which DFT may not use (9 atoms): 11 s on 4 vCPUs (AMD EPYC).", "r²SCAN single point, 2 runs (9 atoms): 18 s (60 k-points, spin-polarised) and 23 s (240 k-points, light settings) on 4 vCPUs (AMD EPYC).", "r²SCAN single point, 30 runs (spin-polarised): from 12 s (9 atoms, 240 k-points, light settings) to 2.7 min (18 atoms, 240 k-points) on 16 vCPUs (AMD EPYC), summing to 15 min.", "r²SCAN relaxation, 7 runs (spin-polarised): from 15 s (9 atoms, 225 k-points, 2 steps) to 3.4 min (36 atoms, 72 k-points, 8 steps) on 16 vCPUs (AMD EPYC), summing to 8.9 min.", "r²SCAN single point, 2 runs (9 atoms, 240 k-points, spin-polarised, light settings): 5.4 to 5.6 min each on 16 vCPUs (AMD EPYC).", "r²SCAN single point with band energies (18 atoms, 240 k-points, bands at 182 k-points, spin-polarised): 4.7 min on 16 vCPUs (AMD EPYC).", "Together these used 11 vCPU-hours."]}}